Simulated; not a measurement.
{"formula": "Ca3Cu9Al2", "space_group": "Immm", "property": "relaxed structure and formation energy", "method": {"name": "r²SCAN", "program": "dft", "known_error": "On alloys and other crystals with few anions or none in our tests, it missed measured formation enthalpies by 0.05 eV per atom and volumes by 1.5% on average. Its competing phases and elements may have used any of our builds. Put on one zero, their energies agreed within 0.13 meV per atom in nine of ten, but about one magnetic run in fifty ended in another state."}, "notes": ["The hull is built from a list of measured and predicted phases of these elements, in the same method. Most of those were relaxed by a learned potential and then loosely by DFT, which in a few left the potential's cell as it was.", "In our tests the cohesive energies of 22 transition metals missed by 0.4 eV per atom on average, and a compound carries its elements' errors in proportion.", "The states at the Fermi level are averaged over about 0.1 eV.", "A label such as Ca1 counts that element's sites, in the structure's order.", "The formation energy is relative to fcc Ca, fcc Cu and fcc Al.", "Our list of phases has no other structure of this formula, so none was compared."], "caution": "Some of these results are doubtful; see the notes after them.", "structure": {"cell": {"a": 4.109, "b": 9.436, "c": 12.382}, "sites": [["Ca", "2a", 0, 0, 0], ["Ca", "4i", 0, 0, 0.2927], ["Cu", "2d", 0.5, 0, 0.5], ["Cu", "8l", 0, 0.2815, 0.1087], ["Cu", "8l", 0, 0.2986, 0.3068], ["Al", "4h", 0, 0.2046, 0.5]], "relaxed_in": "r²SCAN", "before_relaxation": {"source": "a calculated one from the Alexandria database", "space_group": "Immm", "cell": {"a": 4.193, "b": 8.914, "c": 12.595}, "sites": [["Ca", "2a", 0, 0, 0], ["Ca", "4i", 0, 0, 0.2938], ["Cu", "2d", 0.5, 0, 0.5], ["Cu", "8l", 0, 0.2858, 0.1258], ["Cu", "8l", 0, 0.3518, 0.3311], ["Al", "4h", 0, 0.1972, 0.5]]}}, "values": {"formation_energy_eV_per_atom": -0.147, "energy_above_hull_meV_per_atom": 62, "cohesive_energy_eV_per_atom": 3.61, "band_gap_eV": 0.0, "states_at_fermi_level_per_eV_per_atom": 0.42, "unenhanced_sommerfeld_coefficient_mJ_per_K2_per_mol_of_atoms": 1.0, "density_g_per_cm3": 5.16, "volume_Å3_per_atom": 17.15, "magnetic_order": "none", "dimensions_of_bonding": 3, "is_polar": false, "nearest_neighbours_Å": {"Cu–Cu": 2.43, "Cu–Al": 2.46, "Ca–Cu": 2.82}, "neighbours": {"Ca1": "12 Cu (4 at 2.98 and 8 at 3.68 Å), 4 Al at 3.46 Å and 2 Ca at 3.62 Å", "Ca2": "14 Cu at 2.82 to 3.50 Å, 2 Al at 3.21 Å and 1 Ca at 3.62 Å", "Cu1": "4 Cu at 2.46 Å, 4 Al at 2.82 Å and 4 Ca at 3.29 Å", "Cu2": "5 Cu (2 at 2.43, 2 at 2.46 and 1 at 2.69 Å), 2 Al at 2.46 Å and 3 Ca (1 at 2.98 and 2 at 3.16 Å)", "Cu3": "5 Cu (2 at 2.43, 1 at 2.46 and 2 at 2.65 Å), 1 Al at 2.55 Å and 5 Ca (1 at 2.82, 2 at 3.06 and 2 at 3.68 Å)", "Al": "8 Cu (4 at 2.46, 2 at 2.55 and 2 at 2.82 Å) and 4 Ca (2 at 3.21 and 2 at 3.46 Å)"}, "shortest_distances_of_other_pairs_Å": {"Al–Al": 3.86}, "lowest_mixture_of_other_formulas": [{"formula": "CaCu2Al", "space_group": "P6_3/mmc", "share_of_atoms": 0.571, "formation_energy_eV_per_atom": -0.279, "structure_is_from": "Alexandria"}, {"formula": "CaCu5", "space_group": "P6/mmm", "share_of_atoms": 0.429, "formation_energy_eV_per_atom": -0.115, "structure_is_from": "the Materials Project"}], "energy_above_that_mixture_meV_per_atom": 62}, "notes_on_the_results": {"notes": ["DFT reaches this structure both by itself and after a learned potential has taken the relaxation's first steps. No distortion of lower symmetry was looked for, except any that an order of spins or orbitals brings, so the crystal may be unstable against one.", "The crystal's relaxation moved far from the starting structure.", "No lower state came from starting with parallel spins."]}, "run_times": {"relaxation_and_ground_state": ["The learned potential PET-MAD, first guess at the structure, which DFT may not use (14 atoms): 16 s on 4 vCPUs (AMD EPYC).", "r²SCAN single point, 8 runs (14 atoms): from 15 s (135 k-points, light settings) to 35 s (135 k-points, spin-polarised, light settings) on 4 vCPUs (Intel Xeon), summing to 3.4 min.", "r²SCAN single point, 2 runs (14 atoms): 11 s (384 k-points) and 18 s (400 k-points) on 16 vCPUs (Intel Xeon).", "r²SCAN relaxation, 5 runs (14 atoms): from 6 s (81 k-points, 4 steps) to 42 s (400 k-points, 12 steps) on 16 vCPUs, summing to 97 s.", "r²SCAN single point with band energies (14 atoms, 288 k-points, bands at 166 k-points): 78 s on 16 vCPUs (Intel Xeon).", "Together these used 69 vCPU-minutes."]}}